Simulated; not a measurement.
{"film": "amorphous In–Ga–Zn oxide (In:Ga:Zn = 2:1:3)", "defect": "one H in an oxygen vacancy", "method": "Plane-wave PAW DFT in VASP 6.6.1, with the potentials In_d, Ga_d_GW, Zn, O and H, at 450 eV, in a periodic amorphous cell of about 72 metal atoms, made self-consistent at the one k-point (¼, ¼, ¼). Each run begins with a rough one in PBEsol, which in a charged cell gives a BRMIX warning, as it starts from neutral atoms. Every run is a single point at a structure that r²SCAN relaxed in our DFT code, in a cell that a learned potential had quenched. A defect's structure is a minimum from a search about one site. It needn't be the lowest there, nor its charge the stable one. The cell has one defect for about 100 O, and a uniform background cancels any charge. Its O are matched to the perfect film's by the least movement, which also names any vacant site, and a distance from the defect is from the nearest of that site and its H. r²SCAN and LAK are meta-GGAs, and HSE06 is a screened hybrid. A quadrupole coupling, as NMR sees it, is C_Q = eQV_zz/h, where V_zz is the largest principal value in size of the electric field gradient at the nucleus, with the atoms at rest and no spin. η is that tensor's asymmetry, from 0 to 1, and near 1 the sign of C_Q means little. Q is 2.85783 for ²H, −25.58 for ¹⁷O, 772 for ¹¹⁵In, 107 for ⁷¹Ga and 122 for ⁶⁷Zn, in mb (Pyykkö, Mol. Phys. 116, 1328, 2018), the last good to 8%. The cores are frozen, so their polarisation is left out. The atoms described are any H, any hydroxyl's O, the nearest metal to any H on metal and, where electrons are trapped, the nearby metal or pair of metals whose spheres gain most s electrons in r²SCAN. Beside an H, those must also match the metals that hold the electrons in our DFT code. If that leaves no O or no metal, the most changed one is added, which is that within 4 Å whose 1s level the defect moves most, up or down. In, Ga and Zn count as bonded to O within 2.65, 2.35 and 2.5 Å, and to H within 2.45, 2.2 and 2.25, and H to O within 1.3.", "film's_making": "The film is modelled by 7 cubic, periodic and stoichiometric cells of 162 atoms, with no surface and no hydrogen of their own. A learned potential cooled each from a melt, at 10 K/ps from 1,900 to 700 K, at no pressure. 3 more of this film's cells were dropped for beginning to crystallise. r²SCAN relaxed the cells to zero pressure, though a cube keeps a shear stress of about 1 GPa, and aged them: it put a vacancy (neutral, and +2) or a proton at each O, or a hydride beside each metal atom, relaxed, undid that and relaxed again, and kept any form that was over 0.04 eV lower with no O–O or metal–metal bond. A wider search can still find lower ones. A sputtered or ALD film isn't made so, and its structure may differ.", "known_errors": "Against PySCF's r²SCAN with all electrons in 11 small molecules, the gradients at In, Ga and Zn were on average 10 to 12% too small with the usual potentials, and 2 to 4% with semicore ones, which free the next s and p shells. With either they were about 4% too small at O, and 3% too large at H. In four cells of amorphous InGaZnO₄, semicore potentials raised In's by 10%, Ga's by 9% and Zn's by 4%. No value here is corrected for that. In five defects' cells with the usual potentials, a cutoff of 600 eV or four k-points moved an element's in r²SCAN by under 1% on average. No larger cell was tried, and no second code has repeated a film.", "lab_check": "Against seven measured couplings of Zn, Ga and O in crystalline oxides and hydroxides, r²SCAN's median miss was 20%, which misses our bar of 15%, LAK's 20% and HSE06's 18%. r²SCAN's were 20 to 26% too small at three Ga, 43% at the one Zn, and up to 17% too large at three O. With semicore potentials, which we tried afterwards, its median miss was 18%. We found none at In or H, or in a film.", "series": "Quadrupole couplings: single H atoms in oxygen vacancies in amorphous In–Ga–Zn oxide (In:Ga:Zn = 2:1:3)", "cell": {"name": "cell 2, site 155", "atoms_with_no_defect": "In24 Ga12 Zn36 O90", "side_Å": 12.63, "film's_density_g/cm³": 6.06}, "charge": "−1", "hydrogen_is": "H on metal", "metals_about_the_vacant_site_in_the_perfect_film": "InGaZn2", "atoms_within_4_Å_of_the_defect_or_described_below,_by_their_numbers_in_this_cell,_xyz_in_Å": "the vacant site: 0.40 0.21 0.78; H 161: 0.00 0.00 0.00; Ga 30: 0.94 0.87 -0.93; Zn 64: -1.78 -0.32 -0.14; In 14: 1.63 -1.04 1.41; Zn 60: 1.96 1.21 2.33; O 146: -1.94 1.46 -0.87; O 128: -1.43 -2.08 -0.84; O 136: 0.49 0.36 -2.62; O 113: -0.51 -2.01 2.28; O 83: 2.79 0.64 -0.75; O 82: 1.01 2.70 -0.67; O 103: 1.42 -2.70 0.28; O 84: -2.95 -0.66 1.36; Zn 70: -0.93 3.18 -0.34; Zn 38: -1.36 1.31 -2.86; In 13: -0.53 -3.33 0.58; O 78: -1.95 1.95 2.71; O 151: 1.94 -0.38 3.88; In 3: -0.77 -2.01 -2.81; Zn 37: 0.28 -1.64 3.99; O 100: -2.15 -0.41 -3.13; O 133: 1.91 2.94 3.03; O 99: 3.79 -1.48 1.78; In 1: 3.30 2.67 -0.19", "about_this_form": ["A wider search in r²SCAN has since found a lower form at this site and charge.", "In r²SCAN this form's highest filled level lies over the conduction edge or within 0.3 eV of it, so in a larger cell the band may take its electrons.", "Its H is bonded as at charge +1, and metals nearby trap the two further electrons. Except in Ga-rich films with no In, such forms nearly always lie over their site's form at +1 in HSE06, even with the Fermi level at the conduction edge."], "nuclei": [{"nucleus": "²H of atom 161", "is": "an H on metal", "neighbours_(and_how_many_O_each_metal_has)": "Ga at 1.59 Å (3 O), Zn at 1.81 Å (3 O), In at 2.39 Å (4 O); nearest O at 2.58 and 2.65 Å", "C_Q_MHz": {"r²SCAN": 0.076, "LAK": 0.078, "HSE06": 0.078}, "η": {"r²SCAN": 0.38, "LAK": 0.39, "HSE06": 0.38}}, {"nucleus": "¹⁷O of atom 78", "is": "the most changed O within 4 Å", "neighbours_(and_how_many_O_each_metal_has)": "Ga at 1.84 Å (4 O), Zn at 1.95 Å (4 O), In at 2.19 Å (6 O)", "from_the_defect_Å": 3.5, "in_the_perfect_film": "Ga at 1.90 Å (4 O), Zn at 2.04 Å (5 O), Zn at 2.06 Å (4 O), In at 2.38 Å (6 O)", "moved_from_there_Å": 0.3, "in_the_perfect_film_in_r²SCAN": {"C_Q_MHz": -2.92, "η": 0.6}, "C_Q_MHz": {"r²SCAN": 4.08, "LAK": 3.8, "HSE06": 4.27}, "η": {"r²SCAN": 0.63, "LAK": 0.64, "HSE06": 0.64}}, {"nucleus": "⁷¹Ga of atom 30", "is": "the nearest metal to an H on metal", "neighbours": "O at 1.82, 1.85 and 1.87 Å; H at 1.59 Å; nearest metal Zn at 3.03 Å", "from_the_defect_Å": 1.59, "in_the_perfect_film": "O at 1.84, 1.85, 1.85 and 1.86 Å; nearest metal Zn at 2.99 Å", "moved_from_there_Å": 0.23, "in_the_perfect_film_in_r²SCAN": {"C_Q_MHz": -8.1, "η": 0.37}, "C_Q_MHz": {"r²SCAN": 13.5, "LAK": 13.6, "HSE06": 13.9}, "η": {"r²SCAN": 0.66, "LAK": 0.66, "HSE06": 0.65}}, {"nucleus": "¹¹⁵In of atom 14", "is": "a metal with a share of the trapped electrons", "neighbours": "O at 2.02, 2.23, 2.50 and 2.57 Å; H at 2.39 Å; nearest metal Zn at 2.46 Å", "from_the_defect_Å": 1.86, "in_the_perfect_film": "O at 2.03, 2.17, 2.17, 2.22, 2.24 and 2.39 Å; nearest metal Zn at 2.89 Å", "moved_from_there_Å": 0.57, "s_electrons_gained_in_r²SCAN": 0.23, "in_the_perfect_film_in_r²SCAN": {"C_Q_MHz": 207, "η": 0.91}, "C_Q_MHz": {"r²SCAN": -564, "LAK": -571, "HSE06": -595}, "η": {"r²SCAN": 0.47, "LAK": 0.46, "HSE06": 0.46}}, {"nucleus": "⁶⁷Zn of atom 60", "is": "a metal with a share of the trapped electrons", "neighbours": "O at 1.87, 2.19 and 2.22 Å; nearest metal In at 2.46 Å", "from_the_defect_Å": 2.41, "in_the_perfect_film": "O at 1.93, 1.99, 2.06 and 2.10 Å; nearest metal Zn at 2.97 Å", "moved_from_there_Å": 1.67, "s_electrons_gained_in_r²SCAN": 0.15, "in_the_perfect_film_in_r²SCAN": {"C_Q_MHz": -18.7, "η": 0.94}, "C_Q_MHz": {"r²SCAN": -38.2, "LAK": -39.2, "HSE06": -40.4}, "η": {"r²SCAN": 0.1, "LAK": 0.09, "HSE06": 0.09}}], "other_atoms_within_4_Å": {"columns": "the atom (and its neighbours), its distance from the defect in Å, C_Q in MHz in the perfect film in r²SCAN, the same here in r²SCAN, LAK and HSE06, and η here in r²SCAN", "rows": ["Zn 64 (3 O and 1 H, was 4 O) 1.81 15.9 37.0 37.6 37.5 0.36", "O 146 (InZn3) 2.58 -1.19 1.61 -1.48 1.76 0.96", "O 128 (In2Zn2) 2.65 3.46 2.51 2.33 2.63 0.40", "O 136 (GaZn2) 2.69 -3.46 -2.09 -1.97 -2.16 0.31", "O 113 (In2Zn2) 2.83 5.68 4.61 4.25 4.83 0.52", "O 83 (In2Ga) 2.87 4.49 4.35 4.10 4.58 0.36", "O 82 (In2GaZn) 2.94 2.46 2.57 2.40 2.69 0.31", "O 103 (In2Ga) 3.06 4.53 4.43 4.07 4.67 0.76", "O 84 (InGaZn2) 3.32 2.11 2.02 1.92 2.13 0.35", "Zn 70 (5 O) 3.33 30.4 35.6 36.5 35.8 0.41", "Zn 38 (5 O) 3.42 16.5 -22.6 -23.0 -23.4 0.60", "In 13 (5 O) 3.42 366 257 253 266 0.38", "O 151 (In2GaZn2, was InGaZn2) 3.50 -4.12 -3.28 -3.20 -3.52 0.33", "In 3 (5 O) 3.54 -327 -299 -298 -315 0.88", "Zn 37 (4 O) 3.70 23.8 -20.8 -21.1 -21.7 0.71", "O 100 (InZn2, was InGaZn2) 3.82 -3.01 2.61 2.44 2.70 0.77", "O 133 (InZn3, was Zn3) 3.84 -1.90 -2.73 -2.56 -2.87 0.87", "O 99 (In2GaZn) 3.91 -1.44 1.40 1.32 1.56 0.56", "In 1 (6 O) 3.93 -229 274 273 290 0.50"]}, "run_times": ["r²SCAN ground state, with core levels and field gradients, in VASP, 2 runs (162 atoms): 538 to 1,687 s each on 16 vCPUs (Intel Xeon).", "LAK ground state, with core levels and field gradients, in VASP (162 atoms): 873 s on 16 vCPUs (Intel Xeon).", "HSE06 ground state, with core levels and field gradients, in VASP (162 atoms): 1,751 s on 16 vCPUs (Intel Xeon)."]}